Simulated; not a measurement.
{"formula": "InGaO3", "space_group": "R-3", "property": "point defect", "of": {"defect": "Mg on In's site"}, "method": {"name": "DD-RSH-CAM supercell at one k-point, with the atoms held where r²SCAN left them after a search in PBEsol, and corrected for its size", "program": "VASP 6.6.1, with our DFT code for the band gap and the permittivities, and pydefect 0.10.1 for the correction", "known_error": "Four deep acceptors' levels were 0.4 to 1.2 eV deeper than measured."}, "notes": ["Charges from +3 to −1 were calculated, in a supercell of 80 atoms whose images lie 10.5 Å apart. There, at one mean-value k-point, away from Γ, VASP relaxed 13 defect structures with PBEsol, and then, with r²SCAN, the best at each charge that the defect held. A relaxation stops, often at its first step in the second functional, once it is predicted to gain under 4 meV more in the first or 8 meV in the second, and that gain is counted. One that runs out of steps may have up to 50 meV left. The size correction (after Kumagai and Oba) uses a static permittivity of 12.1 to 16.2 by axis.", "VASP then ran DD-RSH-CAM on four of the defect's structures and on the perfect cell, with the atoms held. Those are the states that were stable in r²SCAN or might become so, and the hybrid hasn't tested any other charge. The valence-band top is the perfect cell's highest level, moved by r²SCAN's step from its k-point to the true top, and the gap of 4.5 eV is DD-RSH-CAM's by our DFT code. DD-RSH-CAM's share of exact exchange falls from 100% at short range to 23% at long range, which is the inverse of the crystal's electronic permittivity, and is half way between at 0.3 Å.", "This Mg has no valence electron left to give once the defect's charge is −1, so at +1 the further holes are on the host's atoms, some of which may have formed a new bond. Only the nearest neighbours are listed, so longer bonds may be left out.", "The remaining notes are on the crystal's structure and ground state.", "The gap of an oxide of Zn, Cd, In or tetravalent Sn in r²SCAN is often half the real one."], "caution": "Some of these results are doubtful; see the notes after them.", "structure": {"cell": {"a": 5.226, "c": 14.113}, "sites": [["In", "6c", 0, 0, 0.1382], ["Ga", "6c", 0, 0, 0.3504], ["O", "18f", 0.0223, 0.3797, 0.9216]], "relaxed_in": "r²SCAN", "starting_structure": "a calculated one from the Alexandria database"}, "values": {"host_band_gap_eV": 4.49, "stable_charges": [1, 0, -1], "transition_levels": [{"charges": "+1/0", "above_valence_band_eV": 1.13, "below_conduction_band_eV": 3.36}, {"charges": "0/-1", "above_valence_band_eV": 1.91, "below_conduction_band_eV": 2.58}]}, "ground_state": {"method": "r²SCAN", "program": "our DFT code", "energy_above_hull_meV_per_atom": 44, "magnetic_order": "none"}, "notes_on_the_results": {"notes": ["As the Fermi level rises through the gap, the defect's charge goes from +1 to 0, then −1. (+1/0) lies 1.13 eV above the valence-band top and 3.36 eV below the conduction-band bottom. (0/−1) lies 1.91 eV above the valence-band top and 2.58 eV below the conduction-band bottom.", "Counting from the valence-band top, the study from r²SCAN's energies, in HSE06's gap of 3.4 eV, has (+1/0) unsettled at 0.01 eV; (0/−1) at 1.13 eV. That puts (0/−1) 2.29 eV below HSE06's conduction-band bottom. That study's energy at a charge of 0 isn't plain r²SCAN's, whose self-interaction tends to spread a carrier. The trapped hole's energy is taken from its orbital, as calculated in the same structure without that carrier.", "At a charge of −1, it has 6 O at 2.05 to 2.23 Å, where In had 6 O at 2.11 to 2.27 Å. At a charge of 0, with one unpaired electron and 80% of the atoms' spin on one O, it has 6 O at 2.03 to 2.26 Å, where In had 6 O at 2.11 to 2.27 Å. At a charge of +1, it has 6 O at 2.02 to 2.22 Å, where In had 6 O at 2.11 to 2.27 Å, and one O atom has moved 0.9 Å off its site.", "At a charge of +1, DD-RSH-CAM leaves a force of 1.8 eV/Å, net of any in the perfect cell, on an atom, so that state might gain up to some tenths of an eV by relaxing. With self-interaction taken out, the study in r²SCAN traps a hole 1.13 eV from the valence-band top, at a charge of 0. Methods can differ by half an eV or more on such a carrier, even on one structure.", "In the study in r²SCAN, the last hole at a charge of +1 is bound hardly more deeply, if at all, than one that traps itself in the perfect crystal, which gains 0.46 eV with its self-interaction avoided. So it may belong or pass to the host, and that charge may not be stable. In our tests on nine oxides of Zn, Cd or main-group metals, DD-RSH-CAM's gap was always wider than the measured one, by 0.7 eV on average. So this gap may be too wide, and levels may lie nearer one edge or both than is given.", "The remaining notes are on the crystal's structure and ground state.", "The crystal lies 44 meV per atom above another structure of this formula, a measured one (COD 4031807) in space group P6_3/mmc."]}, "run_times": {"this_property": ["Our DFT code, r²SCAN DFPT permittivity and Born charges with their ground state (10 atoms, 5×5×5 k-mesh, further k-points of its own for the field's response): 16 s on 16 vCPUs (AMD EPYC).", "Our DFT code, RPA@r²SCAN dielectric matrix at one q-point with its ground state (10 atoms, 4 k-points, 999 empty bands, 150 eV screening cutoff): 11 s on 16 vCPUs (AMD EPYC).", "Our DFT code, DD-RSH-CAM single point (10 atoms, 98 k-points): 38 s on 16 vCPUs (AMD EPYC).", "Our DFT code, DD-RSH-CAM's screened stand-in single point with band energies (10 atoms, 98 k-points, bands at 3 k-points): 53 s on 16 vCPUs (AMD EPYC).", "Our DFT code, r²SCAN single point (10 atoms, 98 k-points): 7 s on 4 vCPUs (AMD EPYC).", "Our DFT code, HSE06 single point with band energies (10 atoms, 98 k-points, bands at 3 k-points): 50 s on 16 vCPUs (AMD EPYC).", "Our DFT code, r²SCAN single point with band energies (10 atoms, 196 k-points, bands at 4 k-points): 9 s on 4 vCPUs (AMD EPYC).", "Our DFT code, r²SCAN DFPT Γ-point phonons, permittivity and Born charges with their ground state (10 atoms, 5×5×5 k-mesh, further k-points of its own for the field's response): 31 s on 16 vCPUs (AMD EPYC).", "pydefect, finite-size charge corrections, 22 runs: 2 to 3 s each on 4 vCPUs, summing to 49 s.", "Its runs, timed or not, include those on the perfect crystal, and the semilocal search for the defect's structures."]}}